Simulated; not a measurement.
{"formula": "KCu2NbSe4", "space_group": "Ama2", "property": "point defect", "of": {"defect": "K vacancy"}, "method": {"name": "HSE06 supercell at one k-point, with the atoms held where r²SCAN+rVV10 left them after a search in PBEsol, and corrected for its size", "program": "VASP 6.6.1, with our DFT code for the band gap and the permittivities, and pydefect 0.10.1 for the correction"}, "notes": ["Charges from +1 to −1 were calculated, in a supercell of 48 atoms whose images lie 9.5 Å apart. There, at one mean-value k-point, away from Γ, VASP relaxed six defect structures with PBEsol, and then, with r²SCAN+rVV10, the best at each charge that the defect held. A relaxation stops, often at its first step in the second functional, once it is predicted to gain under 4 meV more in the first or 8 meV in the second, and that gain is counted. One that runs out of steps may have up to 50 meV left. The size correction (after Kumagai and Oba) uses a static permittivity of 8.4 to 14.1 by axis.", "The remaining notes are on the crystal's structure and ground state.", "r²SCAN+rVV10 puts Cu's and Ag's filled d levels too high, so such a compound's gap is typically 0.6 to 1.1 eV too narrow, and can close."], "caution": "Some of these results are doubtful; see the notes after them.", "values": {"host_band_gap_eV": 2.21, "stable_charges": [0, -1], "transition_levels": [{"charges": "0/-1", "above_valence_band_eV": null, "below_conduction_band_eV": null}]}, "structure": {"cell": {"a": 7.62, "b": 18.814, "c": 5.639}, "sites": [["K", "4b", 0.25, 0.1822, 0], ["Cu", "4a", 0, 0, 0.2634], ["Cu", "4b", 0.25, 0.3929, 0.2453], ["Nb", "4b", 0.25, 0.3895, 0.7454], ["Se", "4b", 0.25, 0.2868, 0.4904], ["Se", "4b", 0.25, 0.4972, 0.4972], ["Se", "8c", 0.0089, 0.1076, 0.4964]], "relaxed_in": "r²SCAN+rVV10", "starting_structure": "a measured one from the Crystallography Open Database"}, "ground_state": {"method": "r²SCAN+rVV10", "program": "our DFT code", "energy_above_hull_meV_per_atom": 0, "magnetic_order": "none"}, "notes_on_the_results": {"notes": ["VASP then ran HSE06 on two of the defect's structures and on the perfect cell, with the atoms held. Those are the states that were stable in r²SCAN or might become so, and the hybrid hasn't tested any other charge. The valence-band top is the perfect cell's highest level, moved by r²SCAN's step from its k-point to the true top, and the gap of 2.2 eV is HSE06's by our DFT code.", "A carrier is widely spread in the hybrid. In so small a cell its exchange with itself and the size correction then make its level too deep, so that isn't settled. In our tests such acceptors came out 0.15 to 0.35 eV deeper than measured.", "As the Fermi level rises through the gap, the defect's charge goes from 0 to −1. (0/−1) isn't settled, and came out 0.19 eV above the valence-band top and 2.02 eV below the conduction-band bottom. No positive state was found to be stable in the gap.", "Counting from the valence-band top, the study from r²SCAN+rVV10's energies, in the same gap, has (0/−1) shallow, about 0.13 eV from the valence-band top by a hydrogen-like model.", "At a charge of −1, its 9 nearest Se (at first 3.39 to 3.85 Å away) move by up to 0.2 Å outwards and 0.1 Å inwards. At a charge of 0, with one unpaired electron, its 9 nearest Se (at first 3.39 to 3.85 Å away) move by up to 0.2 Å outwards.", "At a charge of 0 a carrier has a wide orbital, which in so small a cell gains up to 0.11 eV too much by exchange with itself, so it may be bound that much less."], "on_the_method": {"known_error": "This sort of defect wasn't checked systematically, but donors' levels deeper than 0.1 eV were 0.3 eV from measured ones on average, and anion vacancies' 0.5 eV."}}, "run_times": {"this_property": ["Our DFT code, r²SCAN single point, 2 runs (16 atoms): 21 s (24 k-points) and 43 s (120 k-points) on 4 vCPUs (AMD EPYC).", "Our DFT code, r²SCAN single point with band energies (16 atoms, 24 k-points, bands at 50 k-points): 20 s on 16 vCPUs (AMD EPYC).", "Our DFT code, r²SCAN single point with band energies (16 atoms, 24 k-points, bands at 18 k-points): 38 s on 4 vCPUs (AMD EPYC).", "Our DFT code, HSE06 single point with band energies (16 atoms, 36 k-points, bands at 3 k-points): 4.2 min on 16 vCPUs (AMD EPYC).", "Our DFT code, r²SCAN single point with band energies (16 atoms, 48 k-points, bands at 4 k-points): 33 s on 4 vCPUs (Intel Xeon).", "Our DFT code, r²SCAN DFPT Γ-point phonons, permittivity and Born charges with their ground state (16 atoms, 48 k-points, further k-points of its own for the field's response): 1.9 min on 16 vCPUs (AMD EPYC).", "Our DFT code, r²SCAN DFPT Γ-point phonons with their ground state (16 atoms, 162 k-points): 2.4 min on 16 vCPUs (AMD EPYC).", "pydefect, finite-size charge corrections, 6 runs: 2 to 3 s each on 4 vCPUs (AMD EPYC), summing to 17 s.", "Its runs, timed or not, include those on the perfect crystal, and the semilocal search for the defect's structures."]}}